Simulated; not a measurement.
{"formula": "CoAl5", "space_group": "Pmma", "property": "relaxed structure and formation energy", "method": {"name": "r²SCAN", "program": "dft", "known_error": "On alloys and other crystals with few anions or none in our tests, it missed measured formation enthalpies by 0.05 eV per atom and volumes by 1.5% on average. Its competing phases and elements may have used any of our builds. Put on one zero, their energies agreed within 0.13 meV per atom in nine of ten, but about one magnetic run in fifty ended in another state."}, "notes": ["A learned potential took the relaxation's first steps, and DFT finished it. No distortion of lower symmetry was looked for, except any that an order of spins or orbitals brings, so the crystal may be unstable against one.", "The hull is built from a list of measured and predicted phases of these elements, in the same method. Most of those were relaxed by a learned potential and then loosely by DFT, which in a few left the potential's cell as it was.", "In our tests the cohesive energies of 22 transition metals missed by 0.4 eV per atom on average, and a compound carries its elements' errors in proportion.", "The states at the Fermi level are averaged over about 0.1 eV.", "A label such as Al1 counts that element's sites, in the structure's order.", "The formation energy is relative to ferromagnetic fcc Co (lower in r²SCAN than its usual form) and fcc Al.", "r²SCAN puts the magnetic metals Cr, Fe and Co too low in energy beside many of their compounds, so one that has been made can seem unstable, most of all where that element is among its competing phases. In our tests, the formation energies of CoSb, Co₂P, Zr₂Co, HfCo₂, FeGe, FeSi and Cr₃Si lay about 0.1 to 0.2 eV per atom above measured ones, but those of Pt's alloys with Cr or Fe (CrPt₃, FePt, FePt₃ and Fe₃Pt) lay about as far below."], "values": {"formation_energy_eV_per_atom": -0.181, "energy_above_hull_meV_per_atom": 79, "cohesive_energy_eV_per_atom": 3.96, "band_gap_eV": 0.0, "states_at_fermi_level_per_eV_per_atom": 0.28, "unenhanced_sommerfeld_coefficient_mJ_per_K2_per_mol_of_atoms": 0.66, "density_g_per_cm3": 3.49, "volume_Å3_per_atom": 15.36, "magnetic_order": "none", "dimensions_of_bonding": 3, "is_polar": false, "nearest_neighbours_Å": {"Co–Al": 2.34}, "neighbours": {"Co": "9 Al at 2.34 to 2.58 Å", "Al1": "2 Co at 2.34 Å (180° apart) and 8 Al (4 at 2.74 and 4 at 2.76 Å)", "Al2": "1 Co at 2.36 Å and 12 Al at 2.89 to 3.25 Å", "Al3": "2 Co at 2.58 Å and 10 Al at 2.74 to 2.89 Å [distorted cuboctahedron]", "Al4": "2 Co at 2.45 Å and 10 Al at 2.62 to 3.16 Å"}, "shortest_distances_of_other_pairs_Å": {"Co–Co": 3.78}, "lowest_mixture_of_other_formulas": [{"formula": "Co2Al9", "space_group": "P2_1/c", "share_of_atoms": 0.917, "formation_energy_eV_per_atom": -0.283, "structure_is_from": "the Materials Project"}, {"formula": "Al", "share_of_atoms": 0.083}], "energy_above_that_mixture_meV_per_atom": 79}, "structure": {"cell": {"a": 7.74, "b": 3.785, "c": 6.291}, "sites": [["Co", "2e", 0.25, 0, 0.2097], ["Al", "2a", 0, 0, 0], ["Al", "2e", 0.25, 0, 0.5856], ["Al", "2f", 0.25, 0.5, 0.9318], ["Al", "4j", 0.066, 0.5, 0.3083]], "relaxed_in": "r²SCAN", "before_relaxation": {"source": "a calculated one from the Alexandria database", "space_group": "Pmma", "cell": {"a": 7.808, "b": 3.731, "c": 6.474}, "sites": [["Co", "2e", 0.25, 0, 0.2041], ["Al", "2a", 0, 0, 0], ["Al", "2e", 0.25, 0, 0.5769], ["Al", "2f", 0.25, 0.5, 0.9272], ["Al", "4j", 0.061, 0.5, 0.3089]]}}, "notes_on_the_results": {"notes": ["Another structure of this formula, one from Alexandria in space group I4/mcm, lies 49 meV per atom below the crystal. That structure has a formation energy of −0.230 eV per atom and 15.3 Å³ per atom, and is listed with 12 atoms in its primitive cell. On its own mesh of k-points, that structure's gap is zero in r²SCAN.", "No lower state came from starting with parallel or opposed spins."]}, "run_times": {"relaxation_and_ground_state": ["The learned potential PET-OMat, first guess at the structure, which DFT may not use (12 atoms): 11 s on 4 vCPUs (AMD EPYC).", "r²SCAN single point, 8 runs (12 atoms): from 7 s (168 k-points, light settings) to 17 s (168 k-points, spin-polarised, light settings) on 4 vCPUs (AMD EPYC), summing to 93 s.", "r²SCAN single point, 4 runs (24 atoms, spin-polarised, light settings): from 8 s to 10 s (both of those: 96 k-points) on 16 vCPUs (AMD EPYC), summing to 36 s.", "r²SCAN relaxation, 3 runs (12 atoms): from 8 s (200 k-points, 4 steps) to 12 s (480 k-points, 4 steps) on 16 vCPUs (AMD EPYC), summing to 30 s.", "r²SCAN single point with band energies (12 atoms, 240 k-points, bands at 212 k-points): 10 s on 16 vCPUs (AMD EPYC).", "Together these used 27 vCPU-minutes."]}}